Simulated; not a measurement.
{"formula": "Sb2S3", "space_group": "C2/m", "property": "point defect", "of": {"defect": "Mn on Sb's site", "site": ["Sb", "4i", 0.2461, 0, 0.6832]}, "method": {"name": "HSE06 supercell at one k-point, with the atoms held where r²SCAN+rVV10 left them after a search in PBEsol, and corrected for its size", "program": "VASP 6.6.1, with our DFT code for the band gap and the permittivities, and pydefect 0.10.1 for the correction", "known_error": "Twelve levels of V to Ni in five semiconductors, none an oxide or halide, lay 0.2 eV too near the valence band on average and up to 0.75."}, "notes": ["Charges from +4 to −4 were calculated, in a supercell of 50 atoms whose images lie 9.5 Å apart. There, at one mean-value k-point, away from Γ, VASP relaxed 53 defect structures with PBEsol, and then, with r²SCAN+rVV10, the best at each charge that the defect held. A relaxation stops, often at its first step in the second functional, once it is predicted to gain under 4 meV more in the first or 8 meV in the second, and that gain is counted. One that runs out of steps may have up to 50 meV left. The size correction (after Kumagai and Oba) uses a static permittivity of 7 to 92 by axis. Of two sites it is on the one that is lowest at a charge of +4, by 0.05 eV in PBEsol. Its other charges were started only there, and on another site its levels may differ.", "Only the nearest neighbours are listed, so longer bonds may be left out.", "The remaining notes are on the crystal's structure and ground state.", "The gap in r²SCAN+rVV10 is typically 20 to 30% too narrow, by our tests."], "caution": "Some of these results are doubtful; see the notes after them.", "values": {"host_band_gap_eV": 1.76, "stable_charges": [0, -1, -3], "transition_levels": [{"charges": "0/-1", "above_valence_band_eV": 0.17, "below_conduction_band_eV": 1.59}, {"charges": "-1/-3", "above_valence_band_eV": 1.64, "below_conduction_band_eV": 0.12}]}, "structure": {"cell": {"a": 14.374, "b": 3.793, "c": 9.482, "beta": 97.82}, "sites": [["Sb", "4i", 0.0068, 0, 0.2928], ["Sb", "4i", 0.2461, 0, 0.6832], ["S", "4i", 0.1509, 0, 0.1715], ["S", "4i", 0.3533, 0, 0.5034], ["S", "4i", 0.4301, 0, 0.1468]], "relaxed_in": "r²SCAN+rVV10", "starting_structure": "a guess, made by putting other elements into another crystal's structure, and relaxing or resizing it with learned potentials"}, "ground_state": {"method": "r²SCAN+rVV10", "program": "our DFT code", "energy_above_hull_meV_per_atom": 41, "magnetic_order": "none"}, "notes_on_the_results": {"notes": ["VASP then ran HSE06 on eight of the defect's structures and on the perfect cell, with the atoms held. Those are the states that were stable in r²SCAN or might become so, with any other spin that lay lowest in PBEsol but that neither of the two could hold, and the hybrid hasn't tested any other charge. The valence-band top is the perfect cell's highest level, moved by r²SCAN's step from its k-point to the true top, and the gap of 1.8 eV is HSE06's by our DFT code. These values leave out spin–orbit coupling, which narrows the ground state's gap by 0.04 eV.", "As the Fermi level rises through the gap, the defect's charge goes from 0 to −1, then −3. (0/−1) lies 0.17 eV above the valence-band top and 1.59 eV below the conduction-band bottom. (−1/−3) lies 1.64 eV above the valence-band top and 0.12 eV below the conduction-band bottom. It takes more than one electron at once (negative U), and there the charge −2 lies 0.13 eV higher. No positive state was found to be stable in the gap (though the crossing (+1/0) lies only 0.10 eV inside the valence band).", "Counting from the valence-band top, the study from r²SCAN+rVV10's energies, in the same gap, has (+1/0) at 0.24 eV; (0/−1) at 0.57 eV; (−1/−2) at 1.51 eV; (−2/−3) at 1.62 eV.", "At a charge of 0, with four unpaired electrons and 90% of the atoms' spin on one Mn, it has 5 S at 2.39 to 2.43 Å, where Sb had 5 S at 2.45 to 2.84 Å, and lies 0.4 Å off the site. At a charge of −1, with five unpaired electrons and 97% of the atoms' spin on one Mn, it has 5 S at 2.40 to 2.61 Å, where Sb had 5 S at 2.45 to 2.84 Å, and lies 0.4 Å off the site. At a charge of −3, with five unpaired electrons and 96% of the atoms' spin on one Mn, it has 5 S at 2.42 to 2.80 Å and 1 Sb at 2.75 Å, where Sb had 5 S at 2.45 to 2.84 Å, and lies 0.3 Å off the site, and one Sb atom has moved 1.2 Å towards the defect's site.", "At a charge of +1, HSE06 leaves a force of 0.8 eV/Å, net of any in the perfect cell, on an atom of a localised state that misses being stable by 0.10 eV, so that state might gain up to some tenths of an eV by relaxing.", "Where Mn has a partly filled d or f shell, its levels are less sure, since its structures and spins come from semilocal functionals, and a hybrid too can misplace such a shell. That near the conduction-band bottom, and at so high a charge, (−1/−3) may not lie in the gap at all, given the error of the correction for the cell's size.", "The remaining notes are on the crystal's structure and ground state.", "Started from a learned potential's guess instead, DFT relaxes the crystal into another form, with space group C2/m and 24.91 Å³ per atom, which is 13 meV per atom lower.", "The crystal lies 41 meV per atom above another structure of this formula, one from the Materials Project in space group Pnma."]}, "run_times": {"this_property": ["Our DFT code, r²SCAN single point, 2 runs (10 atoms): 8 s (40 k-points) and 14 s (144 k-points) on 4 vCPUs (AMD EPYC).", "Our DFT code, r²SCAN single point with band energies (10 atoms, 40 k-points, bands at 98 k-points): 8 s on 16 vCPUs (AMD EPYC).", "Our DFT code, r²SCAN single point with band energies, 4 runs (10 atoms): from 8 s (40 k-points, bands at 10 k-points) to 21 s (80 k-points, bands at 4 k-points) on 4 vCPUs (AMD EPYC), summing to 55 s.", "Our DFT code, HSE06 single point with band energies (10 atoms, 60 k-points, bands at 6 k-points): 2.8 min on 16 vCPUs (AMD EPYC).", "Our DFT code, r²SCAN DFPT Γ-point phonons, permittivity and Born charges with their ground state (10 atoms, 108 k-points, further k-points of its own for the field's response): 50 s on 16 vCPUs (AMD EPYC).", "Our DFT code, r²SCAN DFPT Γ-point phonons with their ground state (10 atoms, 432 k-points): 79 s on 16 vCPUs (AMD EPYC).", "pydefect, finite-size charge corrections, 67 runs: 2 to 4 s each on 4 vCPUs (AMD EPYC), summing to 2.9 min.", "Its runs, timed or not, include those on the perfect crystal, and the semilocal search for the defect's structures."]}}